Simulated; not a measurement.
{"formula": "CaPd2P2", "space_group": "P4/nmm", "property": "band gap", "method": {"name": "HSE06, without phonons or spin–orbit coupling", "program": "dft", "known_error": "In our tests HSE06 closed several narrow gaps, of up to 0.3 eV, and an optical one of 0.75 eV. A zero can also be false where the real crystal has a lower symmetry."}, "caution": "The crystal's structure or ground state is in some doubt; see the notes after the results.", "structure": {"origin_choice": 2, "cell": {"a": 4.213, "c": 9.711}, "sites": [["Ca", "2c", 0.25, 0.25, 0.254], ["Pd", "2a", 0.75, 0.25, 0], ["Pd", "2c", 0.25, 0.25, 0.6224], ["P", "2b", 0.75, 0.25, 0.5], ["P", "2c", 0.25, 0.25, 0.8646]], "relaxed_in": "r²SCAN", "starting_structure": "a guess, made by putting other elements into a structure that a learned potential had relaxed, and scaling its cell"}, "values": {"band_gap_eV": 0.0}, "measured": ["Measured on CaPd2P2 (ThCr2Si2 type, I4/mmm): band gap 0 eV (a metal, no gap)."], "ground_state": {"method": "r²SCAN", "program": "dft", "energy_above_hull_meV_per_atom": 94, "band_gap_eV": 0.0, "magnetic_order": "none"}, "notes_on_the_results": {"notes": ["The remaining notes are on the crystal's structure and ground state.", "The crystal lies 94 meV per atom above another structure of this formula, one from the Materials Project in space group I4/mmm."]}, "run_times": {"this_property": ["HSE06 single point with band energies (10 atoms, 147 k-points, bands at 7 k-points): 43 s on 16 vCPUs (Intel Xeon)."]}}